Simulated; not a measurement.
{"formula": "LaY14Sc", "space_group": "P4/mmm", "property": "magnetic ground state among collinear orders", "method": {"name": "r²SCAN", "program": "dft", "known_error": "On metals with no moment on V to Ni or in an f shell in our tests, it told rightly whether a magnet has a net moment or is an antiferromagnet in 4 of 7, gave moments to 7 of 18 that have no magnetic order, and made weak magnets' moments several times too large. Its competing phases and elements may have used any of our builds. Put on one zero, their energies agreed within 0.13 meV per atom in nine of ten, but about one magnetic run in fifty ended in another state."}, "notes": ["The moments are spins alone, and a site's is that within a sphere whose radius is about 0.4 of its atom's shortest bond.", "A label such as Y1 counts that element's sites, in the structure's order.", "The polarisation is averaged over about 0.1 eV.", "r²SCAN can give a metal moments that are too large, or that the real one lacks, and can choose the wrong order."], "caution": "Some of these results are doubtful; see the notes after them.", "values": {"magnetic_order": "ferrimagnetic", "kind_of_order_is_decided_in_this_method": true, "net_moment_μB_per_formula_unit": 0.14, "magnetisation_T": 0.003, "site_moments_μB": {"La": -0.04, "Y1": -0.55, "Y2": 0.06, "Y3": -0.26, "Y4": 0.26, "Sc": 0.72}, "spin_polarisation_at_fermi_level_percent": 15, "list_of_orders": [{"order": "the ground state's order (spins opposed in all of the Y3–Y4 pairs at 5.06 Å)", "energy_meV_per_magnetic_atom": -58}, {"order": "no moments", "energy_meV_per_magnetic_atom": 0}]}, "structure": {"cell": {"a": 7.24, "c": 10.154}, "sites": [["La", "1a", 0, 0, 0], ["Y", "1b", 0, 0, 0.5], ["Y", "1d", 0.5, 0.5, 0.5], ["Y", "2e", 0, 0.5, 0.5], ["Y", "2f", 0, 0.5, 0], ["Y", "8r", 0.2536, 0.2536, 0.2477], ["Sc", "1c", 0.5, 0.5, 0]], "relaxed_in": "r²SCAN", "starting_structure": "a calculated one from the Alexandria database"}, "ground_state": {"method": "r²SCAN", "program": "dft", "energy_above_hull_meV_per_atom": 84}, "notes_on_the_results": {"notes": ["By their coarse meshes of k-points, the list's energies can be several meV off.", "Spins are opposed in all of the Sc–Y1 pairs at 7.21 Å and in none of the Sc–Sc pairs at 7.24 Å.", "This is the lowest state found from 17 collinear starts. The list's distances and energies, per magnetic atom, are from rougher runs with fewer k-points, on the structure relaxed from parallel spins. With the two compared states relaxed and with the full k-points, this state lies 61 meV per magnetic atom below the state without moments. The atoms that count as magnetic here are 7% of the Y and all of the Sc."]}}